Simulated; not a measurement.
{"material": "Fm-3m Pd(111) on I4/mcm Mo₅Si₃(110)", "family": "joints between two conductors", "design": {"substrate": "Mo5Si3", "film": "Pd", "fit": 1}, "method": "One abrupt interface between two stoichiometric slabs in vacuum, at 0 K, with the film strained to the substrate. Indices are on the axes of each space group's standard setting. Each crystal was relaxed beforehand in r²SCAN+rVV10 in VASP. The learned potential PET-MAD ranked its faces and endings, and with D3 chose the arrangement, and but for magnetic metals and some other magnets set the film's thinning and inner displacements and each slab's far face, which DFT holds as they are. r²SCAN+rVV10 in our DFT code (PAW, 480 eV, dipole correction) relaxed up to 6 Å on each side of the interface, and the same atoms of each slab alone, for up to three pairs of endings. The values are those of the pair with the highest work of separation less the cost of its two cuts, which is the potential's less what the bare slabs gain in DFT.", "check_against_measurements": {"summary": "The works were compared with published values for 30 pairs. The 6 pairs of solid elements, whose values rest on estimated surface energies, were 0.27 J/m² off (root mean square), but the 24 of a metal on a carbide, nitride or boride, mostly measured as liquid drops and then raised by 28% (the median by which the solid metals' calculated surface energies exceed their liquids' measured surface tensions), were 1.3 J/m² too high on average, and their differences hardly beat predicting none (1.15 against 1.26 J/m²). The work functions of 41 faces, nearly all of elements, were 0.31 eV off, and 0.11 eV too low on average. Works between other compounds, and the distance, are unchecked. About a fifth of the library was added after this comparison: most of its magnets, ordered alloys and semimetals, every crystal of over 24 atoms, and those with Pr, Nd or a noble gas.", "properties": {"work of separation": {"bar": "missed, with an error in a change of 1.18 J/m², against a bar of 0.45 and 1.44 for predicting no change", "least_change_taken_as_resolved": "1.45 J/m²"}, "contact potential": {"bar": "missed, with an error in a change of 0.41 eV, against a bar of 0.30 and 0.82 for predicting no change", "least_change_taken_as_resolved": "0.45 eV"}}}, "warnings": ["Nothing tests how far the two crystals would react in time, or whether this interface could be grown. Other faces, endings or oxygen contents can give very different values."], "substrate": {"formula": "Mo5Si3", "space_group": "I4/mcm", "lattice_lengths_A": [9.634, 9.634, 4.892], "face": "(110)", "cells_in_the_ending": 1, "outer_planes_before_relaxing": "Mo₂Si, Mo₂ at 1.0 Å, Mo₂Si₂ at 2.4 Å", "on_the_relaxed_bare_face": "each element's outermost atom lies at a depth of 0.0 Å for Si and 0.2 Å for Mo", "bare_work_function_eV": 4.57}, "film": {"formula": "Pd", "space_group": "Fm-3m", "lattice_lengths_A": [3.897, 3.897, 3.897], "face": "(111)", "cells_in_the_ending": 1, "outer_planes_before_relaxing": "Pd, Pd at 2.3 Å", "note": "The lattice lengths are the unstrained crystal's, and the bare levels the strained film's.", "bare_work_function_eV": 5.31}, "fit": "5 cells of Pd(111) on 1 of Mo₅Si₃(110), with [1-21] along [001], in 33.3 Å² and 62 atoms; the film is strained by +2.5% and −1.1% in the plane and −0.4% along its normal", "values": {"work_of_separation_J_per_m2": 4.68, "shortest_distance_across_A": 2.45, "contact_potential_eV": 0.74}, "standard_errors": {"work_of_separation_J_per_m2": 0.01, "contact_potential_eV": 0.16, "shortest_distance_across_A": 0.11}, "definitions": {"work_of_separation_J_per_m2": "The energy to part the interface into two relaxed slabs, with the film still strained.", "shortest_distance_across_A": "The shortest distance between an atom of the substrate and one of the film.", "contact_potential_eV": "The film's work function less the substrate's, on the bare faces that join.", "standard_errors": "Rough allowances for tied endings, a field in a slab, charge in r²SCAN's bands or a semimetal's gap on the k-mesh. They aren't statistical, and leave out the method's own error."}, "search": ["the learned potential PET-MAD, with D3's dispersion, relaxed 30 placings of 3 pairs of endings, and has a work of separation of 4.95 J/m² for this one", "Mo₅Si₃ ends, before relaxing and in one cell of its face, in Mo₂Si, Mo₂ at 1.0 Å, Mo₂Si₂ at 2.4 Å"], "other_endings": ["in the same DFT with Mo₅Si₃ ending in Si₂, Mo₂Si at 1.0 Å, Mo₂ at 2.0 Å, which ranks 0.01 J/m² behind: contact potential +0.42 eV and work of separation 4.65 J/m², with a bare work function of 4.89 eV for Mo₅Si₃ and Pd–Si nearest across (its joined cell's furthest atom, of Pd, moved 0.61 Å)", "in the same DFT with Mo₅Si₃ ending in Si, Mo₂Si at 1.0 Å, Mo₂ at 2.0 Å (the cut goes through a plane of Si₂, and leaves it partly filled, with Si), which ranks 0.11 J/m² behind: contact potential +0.41 eV and work of separation 4.67 J/m², with a bare work function of 4.89 eV for Mo₅Si₃ and Pd–Si nearest across (its joined cell's furthest atom, of Pd, moved 0.50 Å)", "another pair of endings ties with the first, in this ranking or in the potential's alone, so its values could have come first"], "bonding": "shortest distance across 2.45 Å (Pd–Si, the film's atom first); contacts within 1.17 times their covalent radii and 0.7 Å of both atoms' shortest: Pd–Si 9.0 per nm² at 2.45–2.53 Å, Pd–Mo 30.0 per nm² at 2.55–3.14 Å", "structure": {"cell_A": [[4.892, 0.0, 0.0], [2.446, 6.812, 0.0], [0.0, 0.0, 40.32]], "symbols": "Si Si Mo Mo Si Mo Mo Mo Mo Si Si Mo Mo Si Mo Mo Si Si Mo Mo Si Mo Mo Mo Mo Si Si Mo Mo Si Mo Mo Pd Pd Pd Pd Pd Pd Pd Pd Pd Pd Pd Pd Pd Pd Pd Pd Pd Pd Pd Pd Pd Pd Pd Pd Pd Pd Pd Pd Pd Pd", "substrate_atoms": 32, "positions_from_the_learned_potential_A": [[3.67, 0.0, 7.38], [1.22, 0.0, 7.39], [2.44, 4.76, 8.42], [2.45, 2.07, 8.42], [4.89, 3.41, 8.4], [4.89, 1.04, 9.39], [4.89, 5.78, 9.4], [3.67, 3.41, 10.79], [6.11, 3.41, 10.79], [2.45, 5.71, 10.78], [2.44, 1.11, 10.78], [4.89, 5.81, 12.14], [4.89, 1.0, 12.14], [4.89, 3.41, 13.05], [2.45, 2.05, 13.18], [2.45, 4.76, 13.18], [1.22, 0.0, 14.18], [3.67, 0.0, 14.18], [4.89, 4.76, 15.17], [4.89, 2.05, 15.17], [2.44, 3.4, 15.28], [2.45, 1.01, 16.23], [2.45, 5.8, 16.23], [1.24, 3.4, 17.57], [3.66, 3.4, 17.57], [4.89, 5.72, 17.52], [4.89, 1.09, 17.53], [2.44, 5.8, 18.97], [2.44, 1.01, 18.97], [2.48, 3.4, 19.99], [4.89, 2.06, 19.77], [4.89, 4.76, 19.77], [2.2, 3.4, 32.94], [3.05, 2.04, 30.7], [3.9, 0.67, 28.49], [2.33, 3.4, 26.29], [3.18, 2.02, 24.07], [1.61, 2.04, 21.81], [4.65, 4.76, 32.94], [5.49, 3.4, 30.7], [1.45, 2.04, 28.49], [4.76, 4.77, 26.29], [5.65, 3.41, 24.09], [4.06, 3.41, 21.91], [2.2, 0.67, 32.94], [5.49, 6.12, 30.7], [6.34, 4.76, 28.49], [2.29, 0.67, 26.27], [5.56, 6.13, 24.0], [3.93, 6.2, 21.65], [2.2, 6.12, 32.94], [3.05, 4.76, 30.7], [3.9, 3.4, 28.49], [2.29, 6.13, 26.27], [3.18, 4.79, 24.07], [6.51, 4.78, 21.81], [4.65, 2.04, 32.94], [0.6, 0.67, 30.7], [3.9, 6.12, 28.49], [4.76, 2.04, 26.29], [0.67, 0.68, 24.0], [3.93, 0.62, 21.65]], "relaxed_positions_A": [[3.67, 0.0, 7.38], [1.22, 0.0, 7.39], [2.44, 4.76, 8.42], [2.45, 2.07, 8.42], [4.89, 3.41, 8.4], [4.89, 1.04, 9.39], [4.89, 5.78, 9.4], [3.67, 3.41, 10.79], [6.11, 3.41, 10.79], [2.45, 5.71, 10.78], [2.44, 1.11, 10.78], [4.89, 5.81, 12.14], [4.89, 1.0, 12.14], [4.89, 3.41, 13.05], [2.45, 2.05, 13.18], [2.45, 4.76, 13.18], [1.22, 0.0, 14.18], [3.67, 0.0, 14.18], [4.89, 4.77, 15.19], [4.89, 2.04, 15.19], [2.44, 3.41, 15.29], [2.44, 1.01, 16.23], [2.44, 5.8, 16.23], [1.24, 3.41, 17.57], [3.66, 3.41, 17.56], [4.89, 5.71, 17.54], [4.89, 1.1, 17.54], [2.43, 5.83, 18.98], [2.43, 0.99, 18.97], [2.47, 3.41, 19.98], [4.9, 2.06, 19.8], [4.89, 4.75, 19.8], [2.18, 3.4, 32.98], [3.02, 2.04, 30.75], [3.87, 0.67, 28.54], [2.31, 3.4, 26.33], [3.18, 2.02, 24.11], [1.62, 2.04, 21.82], [4.62, 4.76, 32.98], [5.47, 3.4, 30.75], [1.43, 2.04, 28.54], [4.75, 4.77, 26.33], [5.65, 3.4, 24.13], [4.08, 3.41, 21.93], [2.18, 0.68, 32.98], [5.47, 6.12, 30.75], [6.32, 4.76, 28.54], [2.28, 0.67, 26.3], [5.57, 6.13, 24.03], [3.95, 6.18, 21.69], [2.18, 6.12, 32.98], [3.02, 4.76, 30.75], [3.87, 3.4, 28.54], [2.28, 6.13, 26.3], [3.18, 4.78, 24.11], [6.51, 4.78, 21.82], [4.62, 2.04, 32.98], [0.58, 0.67, 30.75], [3.87, 6.12, 28.54], [4.75, 2.03, 26.33], [0.68, 0.68, 24.03], [3.95, 0.64, 21.68]], "largest_force_eV_per_A": 0.025}, "run_times": ["structure search with the learned potential PET-MAD and D3 (62 atoms): 168 s on 16 vCPUs (AMD EPYC).", "r²SCAN+rVV10 relaxation of a slab in our DFT code, 7 runs (30 to 62 atoms): 30 to 212 s each on 16 vCPUs (Intel Xeon).", "r²SCAN+rVV10 single point of a slab in our DFT code, 7 runs (30 to 62 atoms): 49 to 267 s each on 16 vCPUs (Intel Xeon)."]}